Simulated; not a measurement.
{"formula": "SnGe3O8", "space_group": "Immm", "property": "point defect", "of": {"defect": "O vacancy", "site": ["O", "4j", 0.5, 0, 0.3107]}, "method": {"name": "r²SCAN supercell at one k-point, searched from several starting structures in PBEsol, corrected for its size, and set against HSE06's band edges, with the energies of the states that are stable or nearly so from a larger supercell of 252 atoms", "program": "VASP 6.6.1, with our DFT code for the band edges and the permittivity, and pydefect 0.10.1 for the correction", "known_error": "Seven anion vacancies' levels were 0.6 eV from measured ones on average; formation energies were 0.5 eV off for Schottky and Frenkel pairs, nearly all in halides, and a like calculation of neutral oxygen vacancies was 0.8 eV off; those tests had no larger supercell."}, "notes": ["An element's sites are numbered in the order in which the structure lists them. HSE06 often makes so wide a gap too narrow, by a few tenths of an eV or, in the widest, by over 2 eV, so levels may lie further from one edge or both than is given, and one just inside the true gap may be missed. The edges' error also passes into the formation energies of charged states, and of those with a shallow or localised carrier.", "The remaining notes are on the crystal's structure and ground state.", "The gap of an oxide of Zn, Cd, In or tetravalent Sn in r²SCAN is often half the real one."], "caution": "Some of these results are doubtful; see the notes after them.", "values": {"host_band_gap_eV": 3.28, "stable_charges": null, "transition_levels": [{"charges": "+2/+1", "above_valence_band_eV": null, "below_conduction_band_eV": null}, {"charges": "+1/0", "above_valence_band_eV": null, "below_conduction_band_eV": null}], "formation_energy_with_fermi_level_at_valence_band_top_eV": {"+2": -3.62, "+1": null, "0": 2.16}, "formation_energy_with_fermi_level_in_mid_gap_eV": -0.34, "growth_for_these_energies": {"favours_the_defect": "most", "chemical_potentials_from_elements_at_0_K_eV": {"O": -2.73}, "in_equilibrium_with": ["the phases into which the crystal would decompose, in its place", "elemental Ge", "solid SnO₂ from the Materials Project"]}, "opposite_growth": {"chemical_potentials_from_elements_at_0_K_eV": {"O": -1.1}, "in_equilibrium_with": ["the phases into which the crystal would decompose, in its place", "O₂ gas at 1000 K and 1 bar"], "adds_to_formation_energy_eV": 1.63}, "unpaired_electrons": {"+2": 0, "+1": 1, "0": 0}}, "structure": {"cell": {"a": 5.914, "b": 6.322, "c": 6.424}, "sites": [["Sn", "2a", 0, 0, 0], ["Ge", "2b", 0, 0.5, 0.5], ["Ge", "4f", 0.2527, 0.5, 0], ["O", "4i", 0, 0, 0.3144], ["O", "4j", 0.5, 0, 0.3107], ["O", "8n", 0.2667, 0.1998, 0]], "relaxed_in": "r²SCAN", "starting_structure": "an ordered model of a disordered alloy, made by putting other elements into a structure from the Materials Project or the Crystallography Open Database and relaxing it with the learned potential PET-OMat"}, "ground_state": {"method": "r²SCAN", "program": "our DFT code", "energy_above_hull_meV_per_atom": 42, "magnetic_order": "none"}, "notes_on_the_results": {"notes": ["Charges from +2 to −2 were calculated, in a supercell of 96 atoms whose images lie 10.8 Å apart. There, at one mean-value k-point, away from Γ, VASP relaxed 25 defect structures with PBEsol, and then, with r²SCAN, the best at each charge that the defect held. A relaxation stops, often at its first step in the second functional, once it is predicted to gain under 4 meV more in the first or 8 meV in the second, and that gain is counted. One that runs out of steps may have up to 50 meV left. The size correction (after Kumagai and Oba) uses a static permittivity of 10.8 to 19.6 by axis. Each of three sites of O had its own search through the charges. The numbers here are for the site O2, on which the defect costs least in r²SCAN, to within 0.1 eV, in mid-gap.", "Aligned by the mean electrostatic potential, HSE06's valence-band top lies 0.92 eV below r²SCAN's, and its conduction-band bottom 0.29 eV above r²SCAN's, whose gap is 2.07 eV with the supercell's settings. These values leave out spin–orbit coupling, which hardly changes the ground state's gap. Unless it is said below, a deep level stays put while those edges move, so its depth changes by that edge's shift.", "With r²SCAN, VASP also relaxed the states that are stable or nearly so in a larger supercell, of 252 atoms whose images lie 14.1 Å apart, and corrected them likewise. That changed their energies by −0.14 eV at +2, −0.08 eV at +1, −0.06 eV at +1 with the electron trapped and −0.09 eV at 0. The results include those changes, while the structures, the relaxation that follows a capture and any other state's energy are the first cell's. Counting from the valence-band top, the first cell alone gave (+2/+1) at 2.74 eV; (+1/0) unsettled at 2.99 eV. Not all of that is settled. A still larger cell might move the formation energy by up to as much again, either way.", "The charges' crossing (+2/0) lies 2.89 eV above the valence-band top.", "At a charge of +2, its 3 nearest Ge (at first 1.93 to 2.00 Å away) move about 0.25 Å outwards. At a charge of 0, its 3 nearest Ge (at first 1.93 to 2.00 Å away) move by up to 0.3 Å outwards and 0.1 Å inwards. At a charge of +1 the defect has the localised electron. 31% of its orbital is on one Ge, with 34% in all on four O nearby. The Ge's 5 bonds to O, of 1.78 to 1.88 Å, lengthen by between 0.04 and 0.16 Å. At one O, the angle between its two bonds closes from 135° to 111°. Another bond of 2.54 Å, between one Ge and one O, shortens by 0.47 Å.", "These energies put the crystal 42 meV per atom above its competing phases of other formulas, so it is taken as level with them, which narrows the chemical potentials' range or fixes them.", "The following capture's numbers are only for information, and aren't settled, since the energy of one of its two charges isn't. At a charge of +1 the defect can capture a hole from the valence-band top, which frees 2.82 eV. The atoms then move, by 2.9 amu^½ Å in mass-weighted distance, and give 1.54 eV to phonons, so the emission peaks at 1.28 eV. Of that relaxation, 0.39 eV is the correction for the cell's size, mostly for the ions' polarisation beyond it. The motion and its forces are only those within the cell. By the forces that set off that motion, the phonons' mean energy is 57 meV, and so the Huang–Rhys factor is 27. That makes the band 0.70 eV wide at half its height in the cold, and 0.78 eV at 300 K. The two states' parabolas cross 0.27 eV up, which is the classical barrier to capture without light. Any error in HSE06's gap passes into these energies.", "The levels on the other sites are only for information, and are from r²SCAN's energies in the first supercell, counted from HSE06's valence-band top. On O1 it costs 0.45 eV more in mid-gap, and has (+2/+1) at 2.32 eV; (+1/0) unsettled at 2.54 eV. On O3 it costs 0.95 eV more in mid-gap, and has (+2/+1) at 2.13 eV; (+1/0) at 2.15 eV. Another site is within 0.1 eV of the cheapest somewhere in the gap, and its deepest level may differ from the reported site's by over 0.25 eV, so the real crystal may have both sites' levels.", "At a charge of +1 the electron is loosely trapped. In our tests such ones came out up to 1.1 eV deeper than in HSE06, so that charge's energy and levels aren't settled.", "These numbers aren't settled, and are only for information. The charges that came out stable are +2, +1 and 0. With the Fermi level at the valence-band top, the formation energy came out at −0.79 eV at a charge of +1. A localised carrier's energy is from an orbital of the distorted cell without it, and moves with its band edge from r²SCAN to HSE06. Counted from the valence-band top, the runs put the level (+2/+1) at 2.82 eV and the level (+1/0) at 2.96 eV.", "O₂ is taken as no richer than at 1000 K and 1 bar, and all else is at 0 K. With the Fermi level less than 1.81 eV above the valence-band top its energy is below zero, so it would form until it had pushed the Fermi level back."]}, "run_times": {"this_property": ["Our DFT code, r²SCAN single point (12 atoms, 72 k-points): 5 s on 4 vCPUs (Intel Xeon 6975P-C).", "Our DFT code, HSE06 single point (12 atoms, 108 k-points): 17 s on 16 vCPUs (AMD EPYC).", "Our DFT code, r²SCAN single point with band energies (12 atoms, 192 k-points, bands at 4 k-points): 6 s on 4 vCPUs (AMD EPYC 9R45).", "Our DFT code, r²SCAN DFPT Γ-point phonons, permittivity and Born charges with their ground state (12 atoms, 5×5×5 k-mesh, further k-points of its own for the field's response): 95 s on 4 vCPUs (Intel Xeon 6975P-C).", "pydefect, finite-size charge corrections, 35 runs: 2 to 5 s each on 4 vCPUs (AMD EPYC), summing to 84 s.", "Its runs, timed or not, include those on the perfect crystal, and any on an element, but not those behind its hull of competing phases."]}}